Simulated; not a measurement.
{"formula": "Ca7Cu17O24", "space_group": "Pm", "property": "relaxed structure and formation energy", "method": {"name": "r²SCAN", "program": "dft", "known_error": "On oxides and halides in our tests, it missed measured formation enthalpies by 0.07 eV per atom and volumes by 1% on average. Its competing phases and elements may have used any of our builds. Put on one zero, their energies agreed within 0.13 meV per atom in nine of ten, but about one magnetic run in fifty ended in another state."}, "notes": ["The hull is built from a list of measured and predicted phases of these elements, in the same method. Most of those were relaxed by a learned potential and then loosely by DFT, which in a few left the potential's cell as it was.", "In our tests the cohesive energies of 22 transition metals missed by 0.4 eV per atom on average, and a compound carries its elements' errors in proportion.", "A label such as Ca1 counts that element's sites, in the structure's order.", "The formation energy is relative to fcc Ca, fcc Cu and O₂ molecules.", "A non-collinear magnetic order, of which none was calculated, may be lower.", "r²SCAN can choose the wrong magnetic order, or give one to a crystal that really has none."], "caution": "Some of these results are doubtful; see the notes after them.", "values": {"formation_energy_eV_per_atom": -1.456, "energy_above_hull_meV_per_atom": 48, "cohesive_energy_eV_per_atom": 4.56, "band_gap_eV": 0.82, "gap_is_direct": false, "least_direct_gap_eV": 0.95, "density_g_per_cm3": 5.07, "volume_Å3_per_atom": 11.92, "magnetic_order": "ferrimagnetic", "kind_of_order_is_decided_in_this_method": true, "net_moment_μB_per_formula_unit": 1.0, "dimensions_of_bonding": 3, "is_polar": true, "nearest_neighbours_Å": {"Cu–O": 1.87, "Ca–O": 2.21}, "neighbours": {"Ca1, Ca2 and Ca3": "6 O at 2.21 to 2.53 Å [more O from 3.31 Å]", "Ca4": "6 O at 2.23 to 2.57 Å [2 more O at 3.20 to 3.22 Å]", "Cu1, Cu2, Cu4, Cu5, Cu6, Cu7, Cu8, Cu10 and Cu11": "4 O at 1.87 to 2.06 Å [CuO₄ square, uneven bonds, angles 88 to 95°]", "Cu3": "5 O (4 at 1.90 to 2.08 and 1 at 2.50 Å) [1 more O at 2.86 Å]", "Cu9": "4 O at 1.90 to 2.05 Å [CuO₄ square, angles 86 to 95°]", "O1, O4, O8 and O15": "2 Cu at 1.87 to 1.89 Å (124 to 135° apart) and 2 Ca at 2.21 to 2.24 Å", "O2, O3, O9, O10, O11 and O13": "3 Cu at 1.88 to 2.06 Å and 2 Ca at 2.35 to 2.53 Å", "O5": "4 Cu (1 at 1.92, 2 at 1.97 and 1 at 2.08 Å)", "O6": "5 Cu (1 at 1.89, 3 at 2.02 and 1 at 2.50 Å)", "O7": "3 Cu (2 at 1.90 and 1 at 1.91 Å) and 1 Ca at 2.25 Å", "O12 and O14": "3 Cu at 1.90 to 2.01 Å and 2 Ca at 2.37 to 2.57 Å"}, "shortest_distances_of_other_pairs_Å": {"Cu–Cu": 2.77, "Ca–Cu": 3.07, "Ca–Ca": 3.53}, "lowest_mixture_of_other_formulas": [{"formula": "CaCu3O4", "space_group": "Pm-3n", "share_of_atoms": 0.9, "formation_energy_eV_per_atom": -1.402, "structure_is_from": "the Materials Project"}, {"formula": "Ca2CuO3", "space_group": "Immm", "share_of_atoms": 0.1, "formation_energy_eV_per_atom": -2.418, "structure_is_from": "the Materials Project"}], "energy_above_that_mixture_meV_per_atom": 48}, "structure": {"cell": {"a": 3.529, "b": 16.149, "c": 10.04, "beta": 91.29}, "sites": [["Ca", "1a", 0, 0, 0], ["Ca", "2c", 0.0186, 0.2524, 0.9991], ["Ca", "2c", 0.2539, 0.1273, 0.5011], ["Ca", "2c", 0.2842, 0.3768, 0.5037], ["Cu", "1a", 0.7609, 0, 0.3365], ["Cu", "1a", 0.7676, 0, 0.6669], ["Cu", "1b", 0.1174, 0.5, 0.9992], ["Cu", "1b", 0.7606, 0.5, 0.3318], ["Cu", "1b", 0.8321, 0.5, 0.678], ["Cu", "2c", 0.4892, 0.3781, 0.1613], ["Cu", "2c", 0.4966, 0.1261, 0.8346], ["Cu", "2c", 0.5029, 0.1261, 0.1634], ["Cu", "2c", 0.5318, 0.3805, 0.8447], ["Cu", "2c", 0.7631, 0.2526, 0.3332], ["Cu", "2c", 0.7731, 0.2525, 0.671], ["O", "1a", 0.0079, 0, 0.5028], ["O", "1a", 0.5226, 0, 0.8319], ["O", "1a", 0.5311, 0, 0.1659], ["O", "1b", 0.0003, 0.5, 0.5023], ["O", "1b", 0.4747, 0.5, 0.1673], ["O", "1b", 0.6954, 0.5, 0.8592], ["O", "2c", 0.2169, 0.3847, 0.9963], ["O", "2c", 0.2527, 0.1251, 0.9977], ["O", "2c", 0.5266, 0.2534, 0.837], ["O", "2c", 0.5389, 0.253, 0.1602], ["O", "2c", 0.7282, 0.127, 0.3352], ["O", "2c", 0.7339, 0.3769, 0.3313], ["O", "2c", 0.7369, 0.1269, 0.6688], ["O", "2c", 0.7693, 0.3769, 0.6764], ["O", "2c", 0.9942, 0.2536, 0.5028]], "relaxed_in": "r²SCAN", "before_relaxation": {"source": "a calculated one from the Materials Project", "space_group": "Pmm2", "cell": {"a": 9.897, "b": 16.437, "c": 3.641}, "sites": [["Ca", "1a", 0, 0, 0], ["Ca", "2g", 0, 0.253, 0.0134], ["Ca", "2h", 0.5, 0.1263, 0.2868], ["Ca", "2h", 0.5, 0.3752, 0.2949], ["Cu", "1b", 0, 0.5, 0.1072], ["Cu", "2e", 0.3349, 0, 0.7887], ["Cu", "2f", 0.3324, 0.5, 0.8034], ["Cu", "4i", 0.1602, 0.3792, 0.5001], ["Cu", "4i", 0.1642, 0.1262, 0.4992], ["Cu", "4i", 0.3323, 0.2519, 0.7881], ["O", "1c", 0.5, 0, 0.0459], ["O", "1d", 0.5, 0.5, 0.0513], ["O", "2e", 0.1678, 0, 0.5297], ["O", "2f", 0.1649, 0.5, 0.5599], ["O", "2g", 0, 0.1255, 0.2391], ["O", "2g", 0, 0.386, 0.2097], ["O", "2h", 0.5, 0.2514, 0.0344], ["O", "4i", 0.163, 0.2545, 0.5318], ["O", "4i", 0.3287, 0.378, 0.7596], ["O", "4i", 0.3309, 0.1259, 0.7575]]}}, "notes_on_the_results": {"notes": ["DFT reaches this structure both by itself and after a learned potential has taken the relaxation's first steps. No distortion of lower symmetry was looked for, except any that an order of spins or orbitals brings, so the crystal may be unstable against one.", "The crystal's relaxation began in space group Pmm2 with 48 atoms in the primitive cell, and didn't keep that symmetry.", "Through their 6 O, Ca1, Ca3 and Ca4 each share edges with 2 Ca and 4 Cu, and corners with 2 Ca (Ca–O–Ca 127 to 134°) and 8 Cu. Through its 6 O, Ca2 shares edges with 2 Ca and 4 Cu, and corners with 1 Ca (Ca–O–Ca 134°) and 9 Cu. Through its 4 to 5 O, each Cu shares edges with 0 to 2 Ca and 2 to 4 Cu, and corners with 2 to 4 Ca and 3 to 7 Cu (Cu–O–Cu 102 to 177°).", "Another structure of this formula, one from the Materials Project in space group Pmm2, lies 3 meV per atom above the crystal, which counts as a tie, and has nearly the same volume.", "The band gap is indirect, from the zone-boundary point k = (0.5, 0, −0.5) to the zone-boundary point k = (0, 0.5, 0). Both edges of the gap belong to the minority spin. The least direct gap within one spin lies at Γ. Here k is in the reciprocal axes of the conventional cell.", "Without a U, the gap in r²SCAN of a compound with moments on an open d shell can be several times too narrow."]}, "run_times": {"relaxation_and_ground_state": ["The learned potential PET-MAD, first guess at the structure, which DFT may not use (48 atoms): 17 s on 4 vCPUs (Intel Xeon).", "r²SCAN single point, 71 runs: from 20 s (48 atoms, 32 k-points, light settings) to 3.0 min (96 atoms, 36 k-points, spin-polarised) on 16 vCPUs (AMD EPYC), summing to 70 min.", "r²SCAN relaxation, 4 runs (spin-polarised): from 2.2 min (48 atoms, 72 k-points, 6 steps) to 2.5 min (96 atoms, 16 k-points, 6 steps) on 16 vCPUs (AMD EPYC), summing to 9.5 min.", "r²SCAN relaxation, with its SCF unconverged (48 atoms, 36 k-points, spin-polarised, 4 steps): 26 min on 16 vCPUs (AMD EPYC).", "r²SCAN relaxation (48 atoms, 36 k-points, spin-polarised, 12 steps): 61 min on 32 vCPUs (AMD EPYC).", "r²SCAN single point, 21 runs (spin-polarised, light settings): from 2.1 min (48 atoms, 32 k-points) to 29 min (96 atoms, 16 k-points) on 16 vCPUs (AMD EPYC), summing to 2.3 h.", "r²SCAN single point, 5 runs (spin-polarised, light settings): from 5.0 min (48 atoms, 32 k-points) to 19 min (96 atoms, 24 k-points) on 32 vCPUs, summing to 62 min.", "r²SCAN single point, with its SCF unconverged, 5 runs (spin-polarised, light settings): from 9.1 min (48 atoms, 32 k-points) to 17 min (96 atoms, 24 k-points) on 16 vCPUs (AMD EPYC), summing to 55 min.", "r²SCAN single point with band energies, 3 runs (48 atoms, 72 k-points, spin-polarised): from 2.3 min (bands at 15 k-points) to 5.7 min (bands at 119 k-points) on 16 vCPUs (AMD EPYC), summing to 12 min.", "Together these used 148 vCPU-hours."]}}